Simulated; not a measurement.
{"formula": "TiMn2Fe", "space_group": "F-43m", "property": "Bader charges", "method": {"name": "r²SCAN, with Bader's analysis of the density", "program": "our DFT code", "known_error": "In our tests on over 100 crystals, our DFT code's and VASP's mean charges of an element differed by 0.01 e in the median, and by about 0.3 e at most, in perchlorates, where our DFT code's match a calculation with all the electrons."}, "notes": ["Sites are numbered by element in the order of the structure's list, and are given only where an element's atoms differ by 0.05 e or more.", "A Bader charge is not an oxidation state: in a salt it's usually smaller, and in an alloy it also counts how the atoms share the space.", "Our own script averages the atoms' charges, and gives any maximum of the density on a bond between two like atoms of a non-metal or metalloid to those atoms.", "Electrons between the atoms, as in an electride, count as an atom's unless the density has a maximum there.", "The remaining notes are on the crystal's structure and ground state.", "r²SCAN puts the magnetic metals Cr, Fe and Co too low in energy beside many of their compounds, so one that has been made can seem unstable, most of all where that element is among its competing phases.", "r²SCAN can give a metal moments that are too large, or that the real one lacks, and can choose the wrong order.", "r²SCAN's large moments on Mn made several metals' volumes over 5% too large in our tests."], "values": {"mean_charges_e": {"Ti": 1.2, "Mn": -0.18, "Fe": -0.85}, "charges_of_unlike_sites_e": {"Mn1": 0.07, "Mn2": -0.42}, "mean_basin_volumes_Å3": {"Ti": 10.0, "Mn": 13.7, "Fe": 15.0}}, "structure": {"cell": {"a": 5.938}, "sites": [["Ti", "4a", 0, 0, 0], ["Mn", "4b", 0.5, 0.5, 0.5], ["Mn", "4c", 0.25, 0.25, 0.25], ["Fe", "4d", 0.75, 0.75, 0.75]], "relaxed_in": "r²SCAN", "starting_structure": "a calculated one from the Open Quantum Materials Database"}, "ground_state": {"method": "r²SCAN", "program": "our DFT code", "energy_above_hull_meV_per_atom": 92, "magnetic_order": "ferrimagnetic"}, "run_times": {"this_property": ["Our DFT code, r²SCAN single point with Bader charges (4 atoms, 16×16×16 k-mesh, spin-polarised): 1.7 min on 4 vCPUs (Intel Xeon)."]}}